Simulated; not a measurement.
{"formula": "NaBa4Bi3O12", "space_group": "Im-3m", "property": "dielectric response", "method": {"name": "r²SCAN perturbation theory, at 0 K", "program": "dft", "known_error": "In our tests of r²SCAN on salts of Pb or Bi, without spin–orbit coupling, no electronic permittivity under 10 was compared with a measurement."}, "notes": ["The indices and the reflectance, at normal incidence, hold well below the gap and above the vibrations, and the polarisability is by Clausius and Mossotti's relation.", "Tensors have x along a and y in the plane of a and b, and a Born tensor is that of the atom at its site's listed position, with a row for each direction of the field. An element's sites are numbered in the structure's order.", "The listed frequencies are harmonic, at Γ and transverse, with each degenerate set given once, and a negative one is imaginary. Stability away from Γ wasn't calculated.", "The remaining notes are on the crystal's structure and ground state.", "The gap in r²SCAN is typically 20 to 30% too narrow, by our tests."], "caution": "Some of these results are doubtful; see the notes after them.", "structure": {"cell": {"a": 8.559}, "sites": [["Na", "2a", 0, 0, 0], ["Ba", "8c", 0.25, 0.25, 0.25], ["Bi", "6b", 0, 0.5, 0.5], ["O", "12d", 0.25, 0, 0.5], ["O", "12e", 0.2663, 0, 0]], "relaxed_in": "r²SCAN", "starting_structure": "a calculated one from the Materials Project"}, "values": {"static_permittivity": null, "electronic_permittivity": 4.65, "ionic_permittivity": null, "refractive_index": 2.16, "principal_refractive_indices": [2.156, 2.156, 2.156], "birefringence": 0.0, "reflectance_below_the_gap": 0.134, "electronic_polarisability_Å3_per_formula_unit": 41.1, "static_permittivity_tensor": null, "electronic_permittivity_tensor": [[4.65, 0, 0], [0, 4.65, 0], [0, 0, 4.65]], "born_charges_e": [{"site": "Na", "mean": 1.32}, {"site": "Ba", "mean": 2.71, "tensor": [[2.71, -0.26, -0.26], [-0.26, 2.71, -0.26], [-0.26, -0.26, 2.71]]}, {"site": "Bi", "mean": 4.9, "tensor": [[3.08, 0, 0], [0, 5.81, 0], [0, 0, 5.81]]}, {"site": "O1", "mean": -2.49, "tensor": [[-4.23, 0, 0], [0, -1.62, 0], [0, 0, -1.62]]}, {"site": "O2", "mean": -1.98}], "infrared_active_frequencies_cm-1": [62, 92, 114, 186, 216, 259, 553, 647], "permittivity_that_each_adds": null, "other_optical_frequencies_cm-1": [-79, 42, 76, 80, 161, 169, 174, 258, 283, 346, 523, 550, 651, 682], "highest_polar_longitudinal_frequency_cm-1": 675}, "ground_state": {"method": "r²SCAN", "program": "dft", "energy_above_hull_meV_per_atom": 0, "magnetic_order": "none"}, "notes_on_the_results": {"notes": ["The least direct gap is only 1.17 eV in r²SCAN, whose gaps are usually too narrow, and spin–orbit coupling is left out, so the electronic permittivity and the figures that follow from it may be far off.", "The static permittivity is too unsure to count as a result. A vibration at Γ is imaginary, at 79i cm⁻¹, so in r²SCAN the crystal would distort, unless zero-point motion or heat holds it. The ions' response holds only at a minimum. Moving the atoms along the vibration at 79i cm⁻¹ would lower the space group to I4/m, R-3 or C2/m, or further, depending on how its components are combined. As calculated, the static permittivity would be 33.7.", "The lowest optical vibration's kinetic energy is 100% O, and the highest one's 100% O.", "By site, the lowest vibration's kinetic energy is 62% O1 and 38% O2.", "The structure's symmetry forbids piezoelectricity."]}, "run_times": {"this_property": ["r²SCAN DFPT Γ-point phonons, permittivity and Born charges with their ground state (20 atoms, 5×5×5 k-mesh, further k-points of its own for the field's response): 1.8 min on 16 vCPUs (AMD EPYC)."]}}